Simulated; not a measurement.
{"material": "amorphous Hf₀.₆B₀.₄O₁.₈ on GaN", "family": "amorphous insulators on GaN and silicon carbide", "design": {"channel": "GaN", "host": "Hf", "guest": "B", "share": 0.4, "nitrogen": 0}, "what": "one periodic stack of amorphous Hf₀.₆B₀.₄O₁.₈ and GaN(0001), with two interfaces", "formula": "Ga120Hf24B16H18N120O81", "method": "Quenched from the melt with the learned potential PET-MAD, and partly relaxed in r²SCAN with the channel's inner planes held. The barriers use this stack's line-up, HSE06 edges for the channel, and dielectric-dependent PBE0 edges for the vibrating glass. The channel is two mirrored halves, whose backs are capped with hydrogen and face each other across a gap.", "check_against_measurements": {"summary": "Barriers for holes were compared with 18 photoemission values from three groups, mostly of simple oxides on GaN. A change of insulator within one group's values was 0.63 eV off, against 1.03 eV for predicting no change, but among the metal oxides alone it was hardly better than predicting no change. Barriers for electrons failed the same check (1.6 eV off, no better than no change), and oxynitrides, the interface's own dipole and the other properties are unchecked.", "properties": {"barrier for holes": {"bar": "missed, with an error in a change of 0.63 eV, where 0.5 was allowed and predicting no change gives 1.03", "least_change_taken_as_resolved": "0.65 eV"}}, "failed": {"barrier for electrons": "an error in a change of 1.63 eV, against a bar of 0.50 and 1.60 for predicting no change"}}, "known_limit": "Against 12 measured cases on GaN and SiC, ten of this method's conduction edges were within about 0.8 eV, as often high as low. MgO's was about 3 eV too low, and that of an oxide of Al and Ti 1.5 eV too high. So a change in the barrier for electrons between insulators was no better than predicting none.", "caveats": ["By our own rule, a cell is partly crystallised if its cations' strongest Bragg peak is over half a perfect crystal's. Glassy ones have 0.15 to 0.4 of it, and some lie between.", "The hybrid's gaps of these glasses can miss those of real films by about 2 eV either way. Silica's is 9.9 eV against a measured 8.9 (Afanas'ev and Stesmans, 2000), and MgO's barriers on GaN are 2.3 eV for holes and 0.1 for electrons, against a measured 1.2 and 2.8 (Supardan and colleagues, 2019)."], "against_photoemission": "This very pair wasn't compared. In the check's HfO₂ on GaN, the barrier for holes is 0.31 eV above the median of 2 series of measurements (whose values span 1.3 eV). This design may miss by another amount.", "quench_ps": 13.8, "partly_crystallised": false, "strongest_bragg_peak_of_the_cations": 0.147, "barriers_ev": {"electrons": 2.22, "holes": 1.637}, "r2scan_gap_at_one_k_point_ev": 2.094, "largest_force_left_ev_angstrom": 0.377, "structure_from_learned_potential": {"lattice_angstrom": [[9.567, 5.524, 0.0], [-9.567, 5.524, 0.0], [0.0, 0.0, 45.82]], "sites_fractional": [["Ga", 0.9973, 0.4963, 0.6128], ["Ga", 0.171, 0.8347, 0.6127], ["Ga", 0.9978, 0.9977, 0.6119], ["Ga", 0.1567, 0.3243, 0.6118], ["Ga", 0.3289, 0.663, 0.6125], ["Ga", 0.3296, 0.1607, 0.6072], ["Ga", 0.4956, 0.4927, 0.6111], ["Ga", 0.6605, 0.828, 0.6126], ["Ga", 0.5008, 0.9983, 0.611], ["Ga", 0.6605, 0.3301, 0.6121], ["Ga", 0.8283, 0.6645, 0.6135], ["Ga", 0.8269, 0.1677, 0.6122], ["N", 0.1632, 0.6656, 0.5989], ["N", 0.3336, 0.9955, 0.5965], ["N", 0.1631, 0.1637, 0.597], ["N", 0.3262, 0.4931, 0.5991], ["N", 0.4947, 0.8294, 0.5979], ["N", 0.4972, 0.3293, 0.5969], ["N", 0.6627, 0.6613, 0.5978], ["N", 0.8284, 0.9987, 0.5996], ["N", 0.6641, 0.1674, 0.5965], ["N", 0.8294, 0.4974, 0.5998], ["N", 0.9998, 0.8306, 0.5999], ["N", 0.9949, 0.3295, 0.5976], ["Ga", 0.1665, 0.6667, 0.5561], ["Ga", 0.3336, 0.9984, 0.5547], ["Ga", 0.1656, 0.1667, 0.5548], ["Ga", 0.3323, 0.4992, 0.556], ["Ga", 0.4994, 0.8328, 0.5557], ["Ga", 0.5008, 0.3336, 0.5548], ["Ga", 0.6666, 0.6662, 0.5557], ["Ga", 0.8322, 0.0, 0.5563], ["Ga", 0.6666, 0.167, 0.555], ["Ga", 0.8329, 0.4997, 0.5565], ["Ga", 0.0002, 0.8327, 0.5564], ["Ga", 0.9991, 0.3328, 0.5555], ["N", 0.0, 0.5, 0.5417], ["N", 0.1667, 0.8333, 0.5417], ["N", 0.0, 0.0, 0.5417], ["N", 0.1667, 0.3333, 0.5417], ["N", 0.3333, 0.6667, 0.5417], ["N", 0.3333, 0.1667, 0.5417], ["N", 0.5, 0.5, 0.5417], ["N", 0.6667, 0.8333, 0.5417], ["N", 0.5, 0.0, 0.5417], ["N", 0.6667, 0.3333, 0.5417], ["N", 0.8333, 0.6667, 0.5417], ["N", 0.8333, 0.1667, 0.5417], ["Ga", 0.0, 0.5, 0.499], ["Ga", 0.1667, 0.8333, 0.499], ["Ga", 0.0, 0.0, 0.499], ["Ga", 0.1667, 0.3333, 0.499], ["Ga", 0.3333, 0.6667, 0.499], ["Ga", 0.3333, 0.1667, 0.499], ["Ga", 0.5, 0.5, 0.499], ["Ga", 0.6667, 0.8333, 0.499], ["Ga", 0.5, 0.0, 0.499], ["Ga", 0.6667, 0.3333, 0.499], ["Ga", 0.8333, 0.6667, 0.499], ["Ga", 0.8333, 0.1667, 0.499], ["N", 0.1667, 0.6667, 0.485], ["N", 0.3333, 1.0, 0.485], ["N", 0.1667, 0.1667, 0.485], ["N", 0.3333, 0.5, 0.485], ["N", 0.5, 0.8333, 0.485], ["N", 0.5, 0.3333, 0.485], ["N", 0.6667, 0.6667, 0.485], ["N", 0.8333, 1.0, 0.485], ["N", 0.6667, 0.1667, 0.485], ["N", 0.8333, 0.5, 0.485], ["N", 0.0, 0.8333, 0.485], ["N", 1.0, 0.3333, 0.485], ["Ga", 0.1667, 0.6667, 0.4423], ["Ga", 0.3333, 1.0, 0.4423], ["Ga", 0.1667, 0.1667, 0.4423], ["Ga", 0.3333, 0.5, 0.4423], ["Ga", 0.5, 0.8333, 0.4423], ["Ga", 0.5, 0.3333, 0.4423], ["Ga", 0.6667, 0.6667, 0.4423], ["Ga", 0.8333, 1.0, 0.4423], ["Ga", 0.6667, 0.1667, 0.4423], ["Ga", 0.8333, 0.5, 0.4423], ["Ga", 0.0, 0.8333, 0.4423], ["Ga", 1.0, 0.3333, 0.4423], ["N", 0.0, 0.5, 0.4283], ["N", 0.1667, 0.8333, 0.4283], ["N", 0.0, 0.0, 0.4283], ["N", 0.1667, 0.3333, 0.4283], ["N", 0.3333, 0.6667, 0.4283], ["N", 0.3333, 0.1667, 0.4283], ["N", 0.5, 0.5, 0.4283], ["N", 0.6667, 0.8333, 0.4283], ["N", 0.5, 0.0, 0.4283], ["N", 0.6667, 0.3333, 0.4283], ["N", 0.8333, 0.6667, 0.4283], ["N", 0.8333, 0.1667, 0.4283], ["Ga", 0.0, 0.5, 0.3856], ["Ga", 0.1667, 0.8333, 0.3856], ["Ga", 0.0, 0.0, 0.3856], ["Ga", 0.1667, 0.3333, 0.3856], ["Ga", 0.3333, 0.6667, 0.3856], ["Ga", 0.3333, 0.1667, 0.3856], ["Ga", 0.5, 0.5, 0.3856], ["Ga", 0.6667, 0.8333, 0.3856], ["Ga", 0.5, 0.0, 0.3856], ["Ga", 0.6667, 0.3333, 0.3856], ["Ga", 0.8333, 0.6667, 0.3856], ["Ga", 0.8333, 0.1667, 0.3856], ["N", 0.1667, 0.6667, 0.3716], ["N", 0.3333, 1.0, 0.3716], ["N", 0.1667, 0.1667, 0.3716], ["N", 0.3333, 0.5, 0.3716], ["N", 0.5, 0.8333, 0.3716], ["N", 0.5, 0.3333, 0.3716], ["N", 0.6667, 0.6667, 0.3716], ["N", 0.8333, 1.0, 0.3716], ["N", 0.6667, 0.1667, 0.3716], ["N", 0.8333, 0.5, 0.3716], ["N", 0.0, 0.8333, 0.3716], ["N", 1.0, 0.3333, 0.3716], ["H", 0.3333, 1.0, 0.3494], ["H", 0.1667, 0.1667, 0.3494], ["H", 0.3333, 0.5, 0.3494], ["H", 0.5, 0.8333, 0.3494], ["H", 0.6667, 0.6667, 0.3494], ["H", 0.6667, 0.1667, 0.3494], ["H", 0.8333, 0.5, 0.3494], ["H", 0.0, 0.8333, 0.3494], ["H", 1.0, 0.3333, 0.3494], ["Ga", 0.9961, 0.4963, 0.9995], ["Ga", 0.1742, 0.8353, 0.9998], ["Ga", 0.0037, 0.0047, 0.9974], ["Ga", 0.1669, 0.339, 0.998], ["Ga", 0.3349, 0.6692, 0.0059], ["Ga", 0.3317, 0.1674, 0.9995], ["Ga", 0.4979, 0.5045, 0.998], ["Ga", 0.6671, 0.8333, 0.0005], ["Ga", 0.5108, 0.01, 0.0003], ["Ga", 0.6675, 0.3355, 0.0009], ["Ga", 0.8305, 0.6662, 0.9995], ["Ga", 0.8402, 0.1667, 0.0021], ["N", 0.1617, 0.6645, 0.0146], ["N", 0.3394, 0.0037, 0.0137], ["N", 0.1664, 0.1717, 0.0129], ["N", 0.3329, 0.4995, 0.0148], ["N", 0.5042, 0.8405, 0.0148], ["N", 0.4987, 0.3361, 0.0123], ["N", 0.6647, 0.6663, 0.0143], ["N", 0.8367, 0.9962, 0.0144], ["N", 0.6751, 0.1733, 0.0155], ["N", 0.8334, 0.5019, 0.0142], ["N", 0.0038, 0.8352, 0.0116], ["N", 0.0035, 0.3367, 0.0147], ["Ga", 0.1644, 0.666, 0.0571], ["Ga", 0.3344, 0.0006, 0.0564], ["Ga", 0.166, 0.1674, 0.0558], ["Ga", 0.3331, 0.4981, 0.0569], ["Ga", 0.5021, 0.8357, 0.0573], ["Ga", 0.4997, 0.334, 0.0559], ["Ga", 0.6661, 0.6662, 0.0564], ["Ga", 0.8343, 0.9991, 0.0567], ["Ga", 0.668, 0.1677, 0.0573], ["Ga", 0.8336, 0.5003, 0.0565], ["Ga", 0.0003, 0.8339, 0.0555], ["Ga", 0.0013, 0.3343, 0.0567], ["N", 0.0, 0.5, 0.0707], ["N", 0.1667, 0.8333, 0.0707], ["N", 0.0, 0.0, 0.0707], ["N", 0.1667, 0.3333, 0.0707], ["N", 0.3333, 0.6667, 0.0707], ["N", 0.3333, 0.1667, 0.0707], ["N", 0.5, 0.5, 0.0707], ["N", 0.6667, 0.8333, 0.0707], ["N", 0.5, 0.0, 0.0707], ["N", 0.6667, 0.3333, 0.0707], ["N", 0.8333, 0.6667, 0.0707], ["N", 0.8333, 0.1667, 0.0707], ["Ga", 0.0, 0.5, 0.1134], ["Ga", 0.1667, 0.8333, 0.1134], ["Ga", 0.0, 0.0, 0.1134], ["Ga", 0.1667, 0.3333, 0.1134], ["Ga", 0.3333, 0.6667, 0.1134], ["Ga", 0.3333, 0.1667, 0.1134], ["Ga", 0.5, 0.5, 0.1134], ["Ga", 0.6667, 0.8333, 0.1134], ["Ga", 0.5, 0.0, 0.1134], ["Ga", 0.6667, 0.3333, 0.1134], ["Ga", 0.8333, 0.6667, 0.1134], ["Ga", 0.8333, 0.1667, 0.1134], ["N", 0.1667, 0.6667, 0.1273], ["N", 0.3333, 1.0, 0.1273], ["N", 0.1667, 0.1667, 0.1273], ["N", 0.3333, 0.5, 0.1273], ["N", 0.5, 0.8333, 0.1273], ["N", 0.5, 0.3333, 0.1273], ["N", 0.6667, 0.6667, 0.1273], ["N", 0.8333, 1.0, 0.1273], ["N", 0.6667, 0.1667, 0.1273], ["N", 0.8333, 0.5, 0.1273], ["N", 0.0, 0.8333, 0.1273], ["N", 1.0, 0.3333, 0.1273], ["Ga", 0.1667, 0.6667, 0.17], ["Ga", 0.3333, 1.0, 0.17], ["Ga", 0.1667, 0.1667, 0.17], ["Ga", 0.3333, 0.5, 0.17], ["Ga", 0.5, 0.8333, 0.17], ["Ga", 0.5, 0.3333, 0.17], ["Ga", 0.6667, 0.6667, 0.17], ["Ga", 0.8333, 1.0, 0.17], ["Ga", 0.6667, 0.1667, 0.17], ["Ga", 0.8333, 0.5, 0.17], ["Ga", 0.0, 0.8333, 0.17], ["Ga", 1.0, 0.3333, 0.17], ["N", 0.0, 0.5, 0.184], ["N", 0.1667, 0.8333, 0.184], ["N", 0.0, 0.0, 0.184], ["N", 0.1667, 0.3333, 0.184], ["N", 0.3333, 0.6667, 0.184], ["N", 0.3333, 0.1667, 0.184], ["N", 0.5, 0.5, 0.184], ["N", 0.6667, 0.8333, 0.184], ["N", 0.5, 0.0, 0.184], ["N", 0.6667, 0.3333, 0.184], ["N", 0.8333, 0.6667, 0.184], ["N", 0.8333, 0.1667, 0.184], ["Ga", 0.0, 0.5, 0.2267], ["Ga", 0.1667, 0.8333, 0.2267], ["Ga", 0.0, 0.0, 0.2267], ["Ga", 0.1667, 0.3333, 0.2267], ["Ga", 0.3333, 0.6667, 0.2267], ["Ga", 0.3333, 0.1667, 0.2267], ["Ga", 0.5, 0.5, 0.2267], ["Ga", 0.6667, 0.8333, 0.2267], ["Ga", 0.5, 0.0, 0.2267], ["Ga", 0.6667, 0.3333, 0.2267], ["Ga", 0.8333, 0.6667, 0.2267], ["Ga", 0.8333, 0.1667, 0.2267], ["N", 0.1667, 0.6667, 0.2407], ["N", 0.3333, 1.0, 0.2407], ["N", 0.1667, 0.1667, 0.2407], ["N", 0.3333, 0.5, 0.2407], ["N", 0.5, 0.8333, 0.2407], ["N", 0.5, 0.3333, 0.2407], ["N", 0.6667, 0.6667, 0.2407], ["N", 0.8333, 1.0, 0.2407], ["N", 0.6667, 0.1667, 0.2407], ["N", 0.8333, 0.5, 0.2407], ["N", 0.0, 0.8333, 0.2407], ["N", 1.0, 0.3333, 0.2407], ["H", 0.3333, 1.0, 0.263], ["H", 0.1667, 0.1667, 0.263], ["H", 0.3333, 0.5, 0.263], ["H", 0.5, 0.8333, 0.263], ["H", 0.6667, 0.6667, 0.263], ["H", 0.6667, 0.1667, 0.263], ["H", 0.8333, 0.5, 0.263], ["H", 0.0, 0.8333, 0.263], ["H", 1.0, 0.3333, 0.263], ["O", 0.7457, 0.4273, 0.7545], ["Hf", 0.9579, 0.5621, 0.7269], ["O", 0.1825, 0.6846, 0.8691], ["O", 0.6723, 0.8362, 0.9603], ["O", 0.9096, 0.4225, 0.8995], ["O", 0.1047, 0.5388, 0.7042], ["O", 0.3798, 0.9363, 0.8825], ["O", 0.3358, 0.0532, 0.691], ["O", 0.5672, 0.8732, 0.8431], ["O", 0.8188, 0.5578, 0.6982], ["O", 0.2795, 0.6897, 0.8103], ["O", 0.1515, 0.446, 0.9048], ["O", 0.0064, 0.5399, 0.7689], ["B", 0.5214, 0.9998, 0.8904], ["O", 0.8283, 0.8411, 0.8379], ["Hf", 0.3193, 0.5487, 0.9319], ["O", 0.4878, 0.2372, 0.7983], ["O", 0.0071, 0.0167, 0.6515], ["Hf", 0.6611, 0.5345, 0.7339], ["O", 0.0186, 0.4856, 0.6515], ["O", 0.1669, 0.3735, 0.9577], ["Hf", 0.9831, 0.3208, 0.9328], ["O", 0.1805, 0.0778, 0.8069], ["O", 0.5822, 0.0597, 0.9617], ["Hf", 0.6698, 0.2405, 0.7331], ["Hf", 0.6805, 0.8235, 0.8126], ["B", 0.775, 0.6276, 0.6801], ["O", 0.806, 0.2769, 0.8285], ["O", 0.0985, 0.7547, 0.709], ["O", 0.6101, 0.1165, 0.8745], ["O", 0.3923, 0.4417, 0.7013], ["B", 0.1356, 0.1639, 0.7941], ["B", 0.8704, 0.7558, 0.7746], ["O", 0.8647, 0.0952, 0.7539], ["B", 0.0553, 0.2036, 0.8421], ["O", 0.2709, 0.7176, 0.9222], ["O", 0.7329, 0.0223, 0.7986], ["Hf", 0.1162, 0.6978, 0.7973], ["O", 0.5653, 0.332, 0.7131], ["B", 0.017, 0.1303, 0.6637], ["O", 0.4572, 0.428, 0.8091], ["Hf", 0.0427, 0.4754, 0.8677], ["O", 0.5076, 0.6581, 0.8002], ["B", 0.276, 0.7515, 0.9508], ["O", 0.0574, 0.3143, 0.8538], ["O", 0.4129, 0.6956, 0.7045], ["Hf", 0.3391, 0.0406, 0.7931], ["Hf", 0.3547, 0.8163, 0.8434], ["O", 0.0452, 0.0088, 0.9568], ["Hf", 0.9931, 0.3506, 0.6816], ["O", 0.2059, 0.8756, 0.8258], ["Hf", 0.9924, 0.9916, 0.9009], ["O", 0.2359, 0.8762, 0.6532], ["O", 0.9368, 0.1337, 0.9107], ["Hf", 0.6518, 0.0899, 0.835], ["O", 0.7548, 0.2161, 0.7722], ["O", 0.62, 0.2804, 0.6533], ["O", 0.987, 0.5446, 0.8266], ["O", 0.0499, 0.8661, 0.8742], ["B", 0.6523, 0.1711, 0.6538], ["O", 0.3338, 0.6851, 0.9659], ["O", 0.2241, 0.832, 0.9601], ["O", 0.0362, 0.96, 0.7272], ["Hf", 0.1727, 0.8188, 0.9026], ["B", 0.1799, 0.0527, 0.9472], ["O", 0.1597, 0.1957, 0.7659], ["B", 0.5435, 0.372, 0.8066], ["O", 0.7488, 0.206, 0.9284], ["O", 0.1761, 0.0085, 0.918], ["O", 0.3174, 0.1303, 0.6472], ["O", 0.9628, 0.7691, 0.7969], ["O", 0.4407, 0.0743, 0.7496], ["Hf", 0.7387, 0.0037, 0.9333], ["O", 0.9964, 0.6894, 0.9193], ["O", 0.3265, 0.6495, 0.6526], ["Hf", 0.2009, 0.9393, 0.7266], ["O", 0.5695, 0.9396, 0.9088], ["B", 0.6606, 0.1939, 0.9503], ["O", 0.597, 0.0433, 0.7198], ["O", 0.7835, 0.8067, 0.7777], ["O", 0.6232, 0.7857, 0.6503], ["O", 0.0578, 0.1996, 0.8115], ["Hf", 0.4934, 0.6351, 0.6747], ["B", 0.26, 0.3414, 0.7086], ["Hf", 0.8325, 0.5127, 0.9308], ["O", 0.9495, 0.1323, 0.6889], ["O", 0.4783, 0.5326, 0.9587], ["O", 0.2024, 0.8727, 0.7678], ["B", 0.2946, 0.0119, 0.663], ["O", 0.7989, 0.8598, 0.912], ["B", 0.4936, 0.5383, 0.7902], ["O", 0.8619, 0.6827, 0.7493], ["Hf", 0.6488, 0.66, 0.931], ["O", 0.8837, 0.1524, 0.964], ["O", 0.4825, 0.6261, 0.9075], ["Hf", 0.0288, 0.1298, 0.7308], ["Hf", 0.4295, 0.2869, 0.6802], ["O", 0.0922, 0.268, 0.6514], ["O", 0.5468, 0.0373, 0.6502], ["O", 0.6926, 0.5336, 0.9092], ["Hf", 0.0293, 0.9104, 0.8338], ["O", 0.1421, 0.3436, 0.7153], ["O", 0.7865, 0.6276, 0.9607], ["Hf", 0.2618, 0.7169, 0.6888], ["O", 0.352, 0.8686, 0.7214], ["O", 0.3025, 0.133, 0.9602], ["B", 0.7885, 0.1099, 0.7746], ["O", 0.6661, 0.315, 0.96], ["O", 0.6689, 0.6402, 0.6951], ["B", 0.4659, 0.986, 0.7302], ["O", 0.0461, 0.0899, 0.8576], ["O", 0.9649, 0.4645, 0.9592], ["O", 0.8179, 0.6661, 0.653], ["O", 0.8518, 0.3392, 0.7118], ["O", 0.4633, 0.0009, 0.8171], ["O", 0.5269, 0.5245, 0.7618], ["O", 0.4724, 0.4499, 0.6509], ["Hf", 0.8298, 0.4118, 0.7983], ["O", 0.6843, 0.4537, 0.8108], ["O", 0.244, 0.2093, 0.7049], ["O", 0.7943, 0.2077, 0.652]]}, "structure_after_r2scan": {"lattice_angstrom": [[9.567, 5.524, 0.0], [-9.567, 5.524, 0.0], [0.0, 0.0, 45.82]], "sites_fractional": [["Ga", 0.9981, 0.4964, 0.6127], ["Ga", 0.1731, 0.8361, 0.6134], ["Ga", 0.999, 0.9981, 0.6123], ["Ga", 0.158, 0.324, 0.6118], ["Ga", 0.3309, 0.6637, 0.6128], ["Ga", 0.3312, 0.1616, 0.6077], ["Ga", 0.4975, 0.4926, 0.6113], ["Ga", 0.6626, 0.8287, 0.6128], ["Ga", 0.5025, 0.9987, 0.6111], ["Ga", 0.6624, 0.3305, 0.6125], ["Ga", 0.8297, 0.6645, 0.6139], ["Ga", 0.8288, 0.168, 0.6123], ["N", 0.1652, 0.6667, 0.5993], ["N", 0.3352, 0.9963, 0.5968], ["N", 0.1646, 0.1635, 0.5971], ["N", 0.3278, 0.4936, 0.5994], ["N", 0.4964, 0.8298, 0.5981], ["N", 0.4991, 0.3293, 0.5971], ["N", 0.6644, 0.6617, 0.5981], ["N", 0.8303, 0.9993, 0.5996], ["N", 0.6658, 0.1679, 0.5967], ["N", 0.8304, 0.4977, 0.5997], ["N", 0.0013, 0.8309, 0.6003], ["N", 0.9966, 0.3296, 0.5976], ["Ga", 0.1667, 0.6671, 0.5563], ["Ga", 0.3337, 0.9985, 0.5548], ["Ga", 0.1658, 0.1666, 0.555], ["Ga", 0.3324, 0.4992, 0.5561], ["Ga", 0.4996, 0.8329, 0.5558], ["Ga", 0.501, 0.3335, 0.5549], ["Ga", 0.6668, 0.6663, 0.5559], ["Ga", 0.8325, 0.0002, 0.5563], ["Ga", 0.6668, 0.1672, 0.5551], ["Ga", 0.8328, 0.4997, 0.5565], ["Ga", 0.0004, 0.8327, 0.5565], ["Ga", 0.9992, 0.3327, 0.5555], ["N", 0.0, 0.5, 0.5417], ["N", 0.1667, 0.8333, 0.5417], ["N", 0.0, 0.0, 0.5417], ["N", 0.1667, 0.3333, 0.5417], ["N", 0.3333, 0.6667, 0.5417], ["N", 0.3333, 0.1667, 0.5417], ["N", 0.5, 0.5, 0.5417], ["N", 0.6667, 0.8333, 0.5417], ["N", 0.5, 0.0, 0.5417], ["N", 0.6667, 0.3333, 0.5417], ["N", 0.8333, 0.6667, 0.5417], ["N", 0.8333, 0.1667, 0.5417], ["Ga", 0.0, 0.5, 0.499], ["Ga", 0.1667, 0.8333, 0.499], ["Ga", 0.0, 0.0, 0.499], ["Ga", 0.1667, 0.3333, 0.499], ["Ga", 0.3333, 0.6667, 0.499], ["Ga", 0.3333, 0.1667, 0.499], ["Ga", 0.5, 0.5, 0.499], ["Ga", 0.6667, 0.8333, 0.499], ["Ga", 0.5, 0.0, 0.499], ["Ga", 0.6667, 0.3333, 0.499], ["Ga", 0.8333, 0.6667, 0.499], ["Ga", 0.8333, 0.1667, 0.499], ["N", 0.1667, 0.6667, 0.485], ["N", 0.3333, 1.0, 0.485], ["N", 0.1667, 0.1667, 0.485], ["N", 0.3333, 0.5, 0.485], ["N", 0.5, 0.8333, 0.485], ["N", 0.5, 0.3333, 0.485], ["N", 0.6667, 0.6667, 0.485], ["N", 0.8333, 1.0, 0.485], ["N", 0.6667, 0.1667, 0.485], ["N", 0.8333, 0.5, 0.485], ["N", 0.0, 0.8333, 0.485], ["N", 1.0, 0.3333, 0.485], ["Ga", 0.1667, 0.6667, 0.4423], ["Ga", 0.3333, 1.0, 0.4423], ["Ga", 0.1667, 0.1667, 0.4423], ["Ga", 0.3333, 0.5, 0.4423], ["Ga", 0.5, 0.8333, 0.4423], ["Ga", 0.5, 0.3333, 0.4423], ["Ga", 0.6667, 0.6667, 0.4423], ["Ga", 0.8333, 1.0, 0.4423], ["Ga", 0.6667, 0.1667, 0.4423], ["Ga", 0.8333, 0.5, 0.4423], ["Ga", 0.0, 0.8333, 0.4423], ["Ga", 1.0, 0.3333, 0.4423], ["N", 0.0, 0.5, 0.4283], ["N", 0.1667, 0.8333, 0.4283], ["N", 0.0, 0.0, 0.4283], ["N", 0.1667, 0.3333, 0.4283], ["N", 0.3333, 0.6667, 0.4283], ["N", 0.3333, 0.1667, 0.4283], ["N", 0.5, 0.5, 0.4283], ["N", 0.6667, 0.8333, 0.4283], ["N", 0.5, 0.0, 0.4283], ["N", 0.6667, 0.3333, 0.4283], ["N", 0.8333, 0.6667, 0.4283], ["N", 0.8333, 0.1667, 0.4283], ["Ga", 0.0, 0.5, 0.3856], ["Ga", 0.1667, 0.8333, 0.3856], ["Ga", 0.0, 0.0, 0.3856], ["Ga", 0.1667, 0.3333, 0.3856], ["Ga", 0.3333, 0.6667, 0.3856], ["Ga", 0.3333, 0.1667, 0.3856], ["Ga", 0.5, 0.5, 0.3856], ["Ga", 0.6667, 0.8333, 0.3856], ["Ga", 0.5, 0.0, 0.3856], ["Ga", 0.6667, 0.3333, 0.3856], ["Ga", 0.8333, 0.6667, 0.3856], ["Ga", 0.8333, 0.1667, 0.3856], ["N", 0.1667, 0.6667, 0.3716], ["N", 0.3333, 1.0, 0.3716], ["N", 0.1667, 0.1667, 0.3716], ["N", 0.3333, 0.5, 0.3716], ["N", 0.5, 0.8333, 0.3716], ["N", 0.5, 0.3333, 0.3716], ["N", 0.6667, 0.6667, 0.3716], ["N", 0.8333, 1.0, 0.3716], ["N", 0.6667, 0.1667, 0.3716], ["N", 0.8333, 0.5, 0.3716], ["N", 0.0, 0.8333, 0.3716], ["N", 1.0, 0.3333, 0.3716], ["H", 0.3333, 1.0, 0.3494], ["H", 0.1667, 0.1667, 0.3494], ["H", 0.3333, 0.5, 0.3494], ["H", 0.5, 0.8333, 0.3494], ["H", 0.6667, 0.6667, 0.3494], ["H", 0.6667, 0.1667, 0.3494], ["H", 0.8333, 0.5, 0.3494], ["H", 0.0, 0.8333, 0.3494], ["H", 1.0, 0.3333, 0.3494], ["Ga", 0.9952, 0.4958, 0.9989], ["Ga", 0.1723, 0.8352, 0.9996], ["Ga", 0.0015, 0.0031, 0.9997], ["Ga", 0.1663, 0.3388, 0.998], ["Ga", 0.3346, 0.6703, 0.0055], ["Ga", 0.3268, 0.1647, 0.9979], ["Ga", 0.4971, 0.5042, 0.9982], ["Ga", 0.6669, 0.833, 0.0009], ["Ga", 0.5112, 0.0105, 0.0003], ["Ga", 0.6663, 0.3352, 0.0008], ["Ga", 0.8308, 0.666, 0.9993], ["Ga", 0.8405, 0.1669, 0.0021], ["N", 0.1612, 0.6647, 0.0143], ["N", 0.3387, 0.0038, 0.0131], ["N", 0.1665, 0.1728, 0.0135], ["N", 0.3324, 0.5007, 0.0146], ["N", 0.5039, 0.8407, 0.0148], ["N", 0.4958, 0.3337, 0.0117], ["N", 0.6649, 0.6656, 0.0142], ["N", 0.8346, 0.9967, 0.0151], ["N", 0.6753, 0.1739, 0.0155], ["N", 0.8328, 0.5011, 0.0139], ["N", 0.0028, 0.833, 0.0126], ["N", 0.0035, 0.3373, 0.0146], ["Ga", 0.1641, 0.666, 0.0568], ["Ga", 0.3343, 0.0009, 0.056], ["Ga", 0.1667, 0.1681, 0.056], ["Ga", 0.3329, 0.4983, 0.0568], ["Ga", 0.5019, 0.8357, 0.0572], ["Ga", 0.4988, 0.3333, 0.0555], ["Ga", 0.6663, 0.6661, 0.0564], ["Ga", 0.8338, 0.9993, 0.057], ["Ga", 0.6681, 0.1679, 0.0572], ["Ga", 0.8336, 0.5003, 0.0563], ["Ga", 0.0001, 0.833, 0.0558], ["Ga", 0.0013, 0.3345, 0.0566], ["N", 0.0, 0.5, 0.0707], ["N", 0.1667, 0.8333, 0.0707], ["N", 0.0, 0.0, 0.0707], ["N", 0.1667, 0.3333, 0.0707], ["N", 0.3333, 0.6667, 0.0707], ["N", 0.3333, 0.1667, 0.0707], ["N", 0.5, 0.5, 0.0707], ["N", 0.6667, 0.8333, 0.0707], ["N", 0.5, 0.0, 0.0707], ["N", 0.6667, 0.3333, 0.0707], ["N", 0.8333, 0.6667, 0.0707], ["N", 0.8333, 0.1667, 0.0707], ["Ga", 0.0, 0.5, 0.1134], ["Ga", 0.1667, 0.8333, 0.1134], ["Ga", 0.0, 0.0, 0.1134], ["Ga", 0.1667, 0.3333, 0.1134], ["Ga", 0.3333, 0.6667, 0.1134], ["Ga", 0.3333, 0.1667, 0.1134], ["Ga", 0.5, 0.5, 0.1134], ["Ga", 0.6667, 0.8333, 0.1134], ["Ga", 0.5, 0.0, 0.1134], ["Ga", 0.6667, 0.3333, 0.1134], ["Ga", 0.8333, 0.6667, 0.1134], ["Ga", 0.8333, 0.1667, 0.1134], ["N", 0.1667, 0.6667, 0.1273], ["N", 0.3333, 1.0, 0.1273], ["N", 0.1667, 0.1667, 0.1273], ["N", 0.3333, 0.5, 0.1273], ["N", 0.5, 0.8333, 0.1273], ["N", 0.5, 0.3333, 0.1273], ["N", 0.6667, 0.6667, 0.1273], ["N", 0.8333, 1.0, 0.1273], ["N", 0.6667, 0.1667, 0.1273], ["N", 0.8333, 0.5, 0.1273], ["N", 0.0, 0.8333, 0.1273], ["N", 1.0, 0.3333, 0.1273], ["Ga", 0.1667, 0.6667, 0.17], ["Ga", 0.3333, 1.0, 0.17], ["Ga", 0.1667, 0.1667, 0.17], ["Ga", 0.3333, 0.5, 0.17], ["Ga", 0.5, 0.8333, 0.17], ["Ga", 0.5, 0.3333, 0.17], ["Ga", 0.6667, 0.6667, 0.17], ["Ga", 0.8333, 1.0, 0.17], ["Ga", 0.6667, 0.1667, 0.17], ["Ga", 0.8333, 0.5, 0.17], ["Ga", 0.0, 0.8333, 0.17], ["Ga", 1.0, 0.3333, 0.17], ["N", 0.0, 0.5, 0.184], ["N", 0.1667, 0.8333, 0.184], ["N", 0.0, 0.0, 0.184], ["N", 0.1667, 0.3333, 0.184], ["N", 0.3333, 0.6667, 0.184], ["N", 0.3333, 0.1667, 0.184], ["N", 0.5, 0.5, 0.184], ["N", 0.6667, 0.8333, 0.184], ["N", 0.5, 0.0, 0.184], ["N", 0.6667, 0.3333, 0.184], ["N", 0.8333, 0.6667, 0.184], ["N", 0.8333, 0.1667, 0.184], ["Ga", 0.0, 0.5, 0.2267], ["Ga", 0.1667, 0.8333, 0.2267], ["Ga", 0.0, 0.0, 0.2267], ["Ga", 0.1667, 0.3333, 0.2267], ["Ga", 0.3333, 0.6667, 0.2267], ["Ga", 0.3333, 0.1667, 0.2267], ["Ga", 0.5, 0.5, 0.2267], ["Ga", 0.6667, 0.8333, 0.2267], ["Ga", 0.5, 0.0, 0.2267], ["Ga", 0.6667, 0.3333, 0.2267], ["Ga", 0.8333, 0.6667, 0.2267], ["Ga", 0.8333, 0.1667, 0.2267], ["N", 0.1667, 0.6667, 0.2407], ["N", 0.3333, 1.0, 0.2407], ["N", 0.1667, 0.1667, 0.2407], ["N", 0.3333, 0.5, 0.2407], ["N", 0.5, 0.8333, 0.2407], ["N", 0.5, 0.3333, 0.2407], ["N", 0.6667, 0.6667, 0.2407], ["N", 0.8333, 1.0, 0.2407], ["N", 0.6667, 0.1667, 0.2407], ["N", 0.8333, 0.5, 0.2407], ["N", 0.0, 0.8333, 0.2407], ["N", 1.0, 0.3333, 0.2407], ["H", 0.3333, 1.0, 0.263], ["H", 0.1667, 0.1667, 0.263], ["H", 0.3333, 0.5, 0.263], ["H", 0.5, 0.8333, 0.263], ["H", 0.6667, 0.6667, 0.263], ["H", 0.6667, 0.1667, 0.263], ["H", 0.8333, 0.5, 0.263], ["H", 0.0, 0.8333, 0.263], ["H", 1.0, 0.3333, 0.263], ["O", 0.7778, 0.4592, 0.7534], ["Hf", 0.9789, 0.5639, 0.7258], ["O", 0.1983, 0.7011, 0.8686], ["O", 0.6732, 0.8341, 0.9609], ["O", 0.9164, 0.4233, 0.8989], ["O", 0.1213, 0.5445, 0.7019], ["O", 0.3853, 0.9517, 0.8858], ["O", 0.3517, 0.0621, 0.6911], ["O", 0.5893, 0.9046, 0.8462], ["O", 0.846, 0.5983, 0.7026], ["O", 0.319, 0.7205, 0.8113], ["O", 0.1576, 0.4458, 0.9036], ["O", 0.0358, 0.5652, 0.7672], ["B", 0.5266, 0.0122, 0.8934], ["O", 0.8512, 0.87, 0.8517], ["Hf", 0.321, 0.5509, 0.9318], ["O", 0.4953, 0.2666, 0.7958], ["O", 0.0085, 0.0149, 0.652], ["Hf", 0.6787, 0.5608, 0.7357], ["O", 0.0137, 0.4802, 0.6512], ["O", 0.1673, 0.3754, 0.9577], ["Hf", 0.9848, 0.3183, 0.9319], ["O", 0.201, 0.0951, 0.8061], ["O", 0.5856, 0.061, 0.962], ["Hf", 0.6849, 0.2593, 0.7359], ["Hf", 0.721, 0.8685, 0.8219], ["B", 0.7877, 0.6413, 0.6813], ["O", 0.7985, 0.3208, 0.8319], ["O", 0.1206, 0.763, 0.7117], ["O", 0.6151, 0.1336, 0.8787], ["O", 0.401, 0.4459, 0.7019], ["B", 0.1685, 0.1895, 0.7926], ["B", 0.8926, 0.7864, 0.7821], ["O", 0.8891, 0.1199, 0.7583], ["B", 0.0766, 0.2281, 0.8387], ["O", 0.2621, 0.7135, 0.9218], ["O", 0.7753, 0.0685, 0.8056], ["Hf", 0.1502, 0.7141, 0.7968], ["O", 0.5813, 0.346, 0.7146], ["B", 0.0213, 0.1296, 0.6643], ["O", 0.4716, 0.4614, 0.8089], ["Hf", 0.0587, 0.4891, 0.8686], ["O", 0.5819, 0.7068, 0.8014], ["B", 0.2696, 0.7489, 0.9502], ["O", 0.0487, 0.3203, 0.8516], ["O", 0.4267, 0.7017, 0.7053], ["Hf", 0.3639, 0.0644, 0.7933], ["Hf", 0.371, 0.8426, 0.8455], ["O", 0.0265, 0.9978, 0.9605], ["Hf", 0.0001, 0.3513, 0.6812], ["O", 0.2277, 0.8942, 0.8246], ["Hf", 0.9678, 0.9777, 0.8919], ["O", 0.2423, 0.8829, 0.6539], ["O", 0.9341, 0.1281, 0.9088], ["Hf", 0.6719, 0.1273, 0.8396], ["O", 0.7824, 0.2473, 0.7751], ["O", 0.626, 0.2814, 0.654], ["O", 0.0206, 0.5605, 0.8252], ["O", 0.0766, 0.8823, 0.8702], ["B", 0.6552, 0.1694, 0.6543], ["O", 0.3345, 0.6896, 0.9655], ["O", 0.2152, 0.8283, 0.9593], ["O", 0.0457, 0.9636, 0.7281], ["Hf", 0.1721, 0.8297, 0.9033], ["B", 0.1526, 0.0452, 0.9473], ["O", 0.1881, 0.2066, 0.7637], ["B", 0.554, 0.401, 0.8051], ["O", 0.7552, 0.21, 0.9291], ["O", 0.1394, 0.0006, 0.9177], ["O", 0.3248, 0.1374, 0.6478], ["O", 0.9723, 0.7503, 0.8001], ["O", 0.4693, 0.0911, 0.7511], ["Hf", 0.7444, 0.0021, 0.9341], ["O", 0.9912, 0.6869, 0.9152], ["O", 0.3333, 0.6553, 0.6531], ["Hf", 0.2152, 0.9512, 0.727], ["O", 0.5747, 0.9457, 0.91], ["B", 0.6641, 0.195, 0.9506], ["O", 0.6219, 0.0671, 0.7193], ["O", 0.8852, 0.897, 0.794], ["O", 0.6308, 0.7898, 0.6506], ["O", 0.1117, 0.2506, 0.8091], ["Hf", 0.5004, 0.6374, 0.6746], ["B", 0.269, 0.3443, 0.709], ["Hf", 0.833, 0.5102, 0.9295], ["O", 0.9586, 0.1337, 0.69], ["O", 0.4781, 0.5332, 0.9589], ["O", 0.2222, 0.8941, 0.7682], ["B", 0.3055, 0.0199, 0.6632], ["O", 0.7909, 0.8552, 0.9122], ["B", 0.5259, 0.5757, 0.7905], ["O", 0.8318, 0.7205, 0.7571], ["Hf", 0.6487, 0.6574, 0.931], ["O", 0.8865, 0.1544, 0.964], ["O", 0.4842, 0.629, 0.9076], ["Hf", 0.0392, 0.1346, 0.7322], ["Hf", 0.4442, 0.2939, 0.6814], ["O", 0.095, 0.2668, 0.6515], ["O", 0.5466, 0.0371, 0.6504], ["O", 0.6873, 0.5267, 0.9095], ["Hf", 0.0471, 0.9248, 0.8304], ["O", 0.1511, 0.3468, 0.7157], ["O", 0.7919, 0.6272, 0.9602], ["Hf", 0.2817, 0.7303, 0.6898], ["O", 0.3761, 0.8869, 0.7219], ["O", 0.2818, 0.1246, 0.959], ["B", 0.8203, 0.144, 0.7795], ["O", 0.6663, 0.3148, 0.9601], ["O", 0.6753, 0.6468, 0.6949], ["B", 0.4908, 0.0048, 0.7301], ["O", 0.0623, 0.1099, 0.8522], ["O", 0.9665, 0.4649, 0.9585], ["O", 0.8236, 0.6594, 0.6535], ["O", 0.8642, 0.3489, 0.7119], ["O", 0.4867, 0.0398, 0.821], ["O", 0.5348, 0.5521, 0.7614], ["O", 0.4789, 0.4532, 0.6512], ["Hf", 0.8502, 0.4484, 0.7991], ["O", 0.6956, 0.4835, 0.808], ["O", 0.2542, 0.2123, 0.7051], ["O", 0.7956, 0.2021, 0.6524]]}, "definitions": "The barrier for holes is the channel's valence edge less the insulator's, and that for electrons is the insulator's conduction edge less the channel's. By our own rule, the glass's valence edge passes over one filled level for every 20 anions, which in oxides usually puts it 0.2 to 0.7 eV under the highest, and with nitrogen can put it further. Its conduction edge passes over up to as many empty levels that are spread over fewer than ten atoms.", "run_times": ["r²SCAN and HSE06 on the channel's crystal (4 atoms): 11 s on 16 vCPUs (Intel Xeon).", "melt, quench and vibrations of the glass with PET-MAD, 6 runs (112 atoms): 1,293 to 2,456 s each on 4 vCPUs (AMD EPYC, Intel Xeon).", "r²SCAN relaxation of the glass in the DFT code, 6 runs (112 atoms): 254 to 1,064 s each on 16 vCPUs (AMD EPYC, Intel Xeon).", "levels of the glass in the DFT code, once with HSE06 and twice with dielectric-dependent PBE0, 6 runs (112 atoms): 406 to 943 s each on 16 vCPUs (AMD EPYC, Intel Xeon).", "melt and quench of the insulator on the channel with PET-MAD, 10 runs (289 atoms): 591 to 1,967 s each on 16 vCPUs (AMD EPYC, Intel Xeon).", "r²SCAN relaxation of the stack in the DFT code, 10 runs (379 atoms): 438 to 1,733 s each on 16 vCPUs (Intel Xeon)."]}